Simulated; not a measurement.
{"material": "amorphous Dy₀.₇Al₀.₃O₁.₅ on 4H-SiC", "family": "amorphous insulators on GaN and silicon carbide", "design": {"channel": "4H-SiC", "host": "Dy", "guest": "Al", "share": 0.3, "nitrogen": 0}, "what": "one periodic stack of amorphous Dy₀.₇Al₀.₃O₁.₅ and 4H-SiC(0001), with two interfaces", "formula": "Al12Dy28C120H24O72Si120", "method": "Quenched from the melt with the learned potential PET-MAD, and partly relaxed in r²SCAN (our DFT code) with the channel's inner planes held. The barriers use this stack's line-up, HSE06 edges for the channel, and dielectric-dependent PBE0 edges for the vibrating glass. The channel is two mirrored halves, whose backs are capped with hydrogen and face each other across a gap.", "check_against_measurements": {"summary": "Barriers for holes were compared with 18 photoemission values from three groups, mostly of simple oxides on GaN. A change of insulator within one group's values was 0.63 eV off, against 1.03 eV for predicting no change, but among the metal oxides alone it was hardly better than predicting no change. Barriers for electrons failed the same check (1.6 eV off, no better than no change), and oxynitrides, the interface's own dipole and the other properties are unchecked.", "properties": {"barrier for holes": {"bar": "missed, with an error in a change of 0.63 eV, where 0.5 was allowed and predicting no change gives 1.03", "least_change_taken_as_resolved": "0.65 eV"}}, "failed": {"barrier for electrons": "an error in a change of 1.63 eV, against a bar of 0.50 and 1.60 for predicting no change"}}, "known_limit": "Against 12 measured cases on GaN and SiC, ten of this method's conduction edges were within about 0.8 eV, as often high as low. MgO's was about 3 eV too low, and that of an oxide of Al and Ti 1.5 eV too high. So a change in the barrier for electrons between insulators was no better than predicting none. Where our DFT code holds a lanthanide's 4f shell in the core, it uses pslibrary's PAW files with an added f projector. That projector was set by agreement with VASP, so a repeat in VASP isn't wholly independent.", "caveats": ["The learned potential treated Dy as Y. DFT has Dy with its 4f shell in the core, so the edges leave out any 4f levels.", "By our own rule, a cell is partly crystallised if its cations' strongest Bragg peak is over half a perfect crystal's. Glassy ones have 0.15 to 0.4 of it, and some lie between.", "The hybrid's gaps of these glasses can miss those of real films by about 2 eV either way. Silica's is 9.9 eV against a measured 8.9 (Afanas'ev and Stesmans, 2000), and MgO's barriers on GaN are 2.3 eV for holes and 0.1 for electrons, against a measured 1.2 and 2.8 (Supardan and colleagues, 2019)."], "quench_ps": 13.8, "partly_crystallised": false, "strongest_bragg_peak_of_the_cations": 0.23, "barriers_ev": {"electrons": 0.556, "holes": 2.335}, "r2scan_gap_at_one_k_point_ev": 2.502, "largest_force_left_ev_angstrom": 0.063, "structure_from_learned_potential": {"lattice_angstrom": [[9.228, 5.328, 0.0], [-9.228, 5.328, 0.0], [0.0, 0.0, 45.088]], "sites_fractional": [["Si", 0.9972, 0.5035, 0.6089], ["Si", 0.1635, 0.8393, 0.6094], ["Si", 0.9949, 0.9978, 0.6084], ["Si", 0.1676, 0.3413, 0.6086], ["Si", 0.3316, 0.6734, 0.6086], ["Si", 0.3245, 0.1672, 0.6099], ["Si", 0.5021, 0.5027, 0.6088], ["Si", 0.6642, 0.8384, 0.6067], ["Si", 0.4977, 0.0047, 0.608], ["Si", 0.6625, 0.3333, 0.608], ["Si", 0.8353, 0.6659, 0.6066], ["Si", 0.8343, 0.1717, 0.6063], ["C", 0.1637, 0.6703, 0.5951], ["C", 0.3308, 0.0038, 0.5949], ["C", 0.1614, 0.1691, 0.595], ["C", 0.3359, 0.5062, 0.5947], ["C", 0.4976, 0.8371, 0.5938], ["C", 0.4954, 0.3327, 0.595], ["C", 0.6678, 0.6706, 0.5947], ["C", 0.832, 0.0028, 0.5935], ["C", 0.6655, 0.1694, 0.5936], ["C", 0.8305, 0.4981, 0.5934], ["C", 0.9984, 0.8346, 0.5934], ["C", 0.0005, 0.3388, 0.5943], ["Si", 0.1659, 0.6673, 0.5526], ["Si", 0.3327, 0.0007, 0.5526], ["Si", 0.1658, 0.1671, 0.5526], ["Si", 0.3339, 0.5011, 0.5525], ["Si", 0.4992, 0.8338, 0.5519], ["Si", 0.4987, 0.3328, 0.5525], ["Si", 0.6667, 0.6673, 0.5521], ["Si", 0.8334, 0.0004, 0.5517], ["Si", 0.6663, 0.1672, 0.5518], ["Si", 0.833, 0.4993, 0.5518], ["Si", 0.0001, 0.8336, 0.5519], ["Si", 0.0003, 0.3346, 0.5521], ["C", 0.1667, 0.5, 0.5381], ["C", 0.3333, 0.8333, 0.5381], ["C", 0.1667, 1.0, 0.5381], ["C", 0.3333, 0.3333, 0.5381], ["C", 0.5, 0.6667, 0.5381], ["C", 0.5, 0.1667, 0.5381], ["C", 0.6667, 0.5, 0.5381], ["C", 0.8333, 0.8333, 0.5381], ["C", 0.6667, 1.0, 0.5381], ["C", 0.8333, 0.3333, 0.5381], ["C", 0.0, 0.6667, 0.5381], ["C", 0.0, 0.1667, 0.5381], ["Si", 0.1667, 0.5, 0.4961], ["Si", 0.3333, 0.8333, 0.4961], ["Si", 0.1667, 1.0, 0.4961], ["Si", 0.3333, 0.3333, 0.4961], ["Si", 0.5, 0.6667, 0.4961], ["Si", 0.5, 0.1667, 0.4961], ["Si", 0.6667, 0.5, 0.4961], ["Si", 0.8333, 0.8333, 0.4961], ["Si", 0.6667, 1.0, 0.4961], ["Si", 0.8333, 0.3333, 0.4961], ["Si", 0.0, 0.6667, 0.4961], ["Si", 0.0, 0.1667, 0.4961], ["C", 0.1667, 0.6667, 0.4821], ["C", 0.3333, 0.0, 0.4821], ["C", 0.1667, 0.1667, 0.4821], ["C", 0.3333, 0.5, 0.4821], ["C", 0.5, 0.8333, 0.4821], ["C", 0.5, 0.3333, 0.4821], ["C", 0.6667, 0.6667, 0.4821], ["C", 0.8333, 0.0, 0.4821], ["C", 0.6667, 0.1667, 0.4821], ["C", 0.8333, 0.5, 0.4821], ["C", 0.0, 0.8333, 0.4821], ["C", 0.0, 0.3333, 0.4821], ["Si", 0.1667, 0.6667, 0.4403], ["Si", 0.3333, 0.0, 0.4403], ["Si", 0.1667, 0.1667, 0.4403], ["Si", 0.3333, 0.5, 0.4403], ["Si", 0.5, 0.8333, 0.4403], ["Si", 0.5, 0.3333, 0.4403], ["Si", 0.6667, 0.6667, 0.4403], ["Si", 0.8333, 0.0, 0.4403], ["Si", 0.6667, 0.1667, 0.4403], ["Si", 0.8333, 0.5, 0.4403], ["Si", 0.0, 0.8333, 0.4403], ["Si", 0.0, 0.3333, 0.4403], ["C", 1.0, 0.5, 0.4264], ["C", 0.1667, 0.8333, 0.4264], ["C", 0.0, 0.0, 0.4264], ["C", 0.1667, 0.3333, 0.4264], ["C", 0.3333, 0.6667, 0.4264], ["C", 0.3333, 0.1667, 0.4264], ["C", 0.5, 0.5, 0.4264], ["C", 0.6667, 0.8333, 0.4264], ["C", 0.5, 1.0, 0.4264], ["C", 0.6667, 0.3333, 0.4264], ["C", 0.8333, 0.6667, 0.4264], ["C", 0.8333, 0.1667, 0.4264], ["Si", 1.0, 0.5, 0.3844], ["Si", 0.1667, 0.8333, 0.3844], ["Si", 0.0, 0.0, 0.3844], ["Si", 0.1667, 0.3333, 0.3844], ["Si", 0.3333, 0.6667, 0.3844], ["Si", 0.3333, 0.1667, 0.3844], ["Si", 0.5, 0.5, 0.3844], ["Si", 0.6667, 0.8333, 0.3844], ["Si", 0.5, 1.0, 0.3844], ["Si", 0.6667, 0.3333, 0.3844], ["Si", 0.8333, 0.6667, 0.3844], ["Si", 0.8333, 0.1667, 0.3844], ["C", 0.1667, 0.6667, 0.3704], ["C", 0.3333, 0.0, 0.3704], ["C", 0.1667, 0.1667, 0.3704], ["C", 0.3333, 0.5, 0.3704], ["C", 0.5, 0.8333, 0.3704], ["C", 0.5, 0.3333, 0.3704], ["C", 0.6667, 0.6667, 0.3704], ["C", 0.8333, 0.0, 0.3704], ["C", 0.6667, 0.1667, 0.3704], ["C", 0.8333, 0.5, 0.3704], ["C", 0.0, 0.8333, 0.3704], ["C", 0.0, 0.3333, 0.3704], ["H", 0.1667, 0.6667, 0.3467], ["H", 0.3333, 0.0, 0.3467], ["H", 0.1667, 0.1667, 0.3467], ["H", 0.3333, 0.5, 0.3467], ["H", 0.5, 0.8333, 0.3467], ["H", 0.5, 0.3333, 0.3467], ["H", 0.6667, 0.6667, 0.3467], ["H", 0.8333, 0.0, 0.3467], ["H", 0.6667, 0.1667, 0.3467], ["H", 0.8333, 0.5, 0.3467], ["H", 0.0, 0.8333, 0.3467], ["H", 0.0, 0.3333, 0.3467], ["Si", 0.0036, 0.5012, 0.0001], ["Si", 0.1689, 0.8353, 0.9998], ["Si", 1.0, 0.0006, 0.0001], ["Si", 0.1694, 0.3327, 0.9998], ["Si", 0.3317, 0.6626, 0.9996], ["Si", 0.3391, 0.1661, 0.0038], ["Si", 0.4997, 0.4959, 0.9996], ["Si", 0.6654, 0.8354, 0.9992], ["Si", 0.4998, 0.0017, 0.9992], ["Si", 0.6686, 0.3311, 0.9987], ["Si", 0.8323, 0.6688, 0.9991], ["Si", 0.832, 0.17, 0.0011], ["C", 0.1674, 0.6668, 0.0139], ["C", 0.3348, 0.9982, 0.0151], ["C", 0.1677, 0.166, 0.0143], ["C", 0.3336, 0.4975, 0.0138], ["C", 0.4985, 0.8331, 0.013], ["C", 0.5055, 0.3343, 0.0145], ["C", 0.6654, 0.6677, 0.0132], ["C", 0.8334, 0.0015, 0.0132], ["C", 0.6656, 0.1663, 0.0145], ["C", 0.8344, 0.5007, 0.0126], ["C", 0.9996, 0.8343, 0.0135], ["C", 0.0029, 0.3341, 0.0138], ["Si", 0.1667, 0.6666, 0.0557], ["Si", 0.3337, 0.9991, 0.0564], ["Si", 0.1664, 0.1665, 0.0562], ["Si", 0.3333, 0.4996, 0.0557], ["Si", 0.4996, 0.8333, 0.0553], ["Si", 0.5019, 0.3341, 0.0561], ["Si", 0.6663, 0.667, 0.0554], ["Si", 0.8331, 0.9999, 0.0557], ["Si", 0.666, 0.1666, 0.056], ["Si", 0.8333, 0.5001, 0.0553], ["Si", 0.9998, 0.8334, 0.0556], ["Si", 0.0009, 0.3338, 0.0559], ["C", 0.1667, 0.5, 0.0697], ["C", 0.3333, 0.8333, 0.0697], ["C", 0.1667, 1.0, 0.0697], ["C", 0.3333, 0.3333, 0.0697], ["C", 0.5, 0.6667, 0.0697], ["C", 0.5, 0.1667, 0.0697], ["C", 0.6667, 0.5, 0.0697], ["C", 0.8333, 0.8333, 0.0697], ["C", 0.6667, 1.0, 0.0697], ["C", 0.8333, 0.3333, 0.0697], ["C", 0.0, 0.6667, 0.0697], ["C", 0.0, 0.1667, 0.0697], ["Si", 0.1667, 0.5, 0.1117], ["Si", 0.3333, 0.8333, 0.1117], ["Si", 0.1667, 1.0, 0.1117], ["Si", 0.3333, 0.3333, 0.1117], ["Si", 0.5, 0.6667, 0.1117], ["Si", 0.5, 0.1667, 0.1117], ["Si", 0.6667, 0.5, 0.1117], ["Si", 0.8333, 0.8333, 0.1117], ["Si", 0.6667, 1.0, 0.1117], ["Si", 0.8333, 0.3333, 0.1117], ["Si", 0.0, 0.6667, 0.1117], ["Si", 0.0, 0.1667, 0.1117], ["C", 0.1667, 0.6667, 0.1257], ["C", 0.3333, 0.0, 0.1257], ["C", 0.1667, 0.1667, 0.1257], ["C", 0.3333, 0.5, 0.1257], ["C", 0.5, 0.8333, 0.1257], ["C", 0.5, 0.3333, 0.1257], ["C", 0.6667, 0.6667, 0.1257], ["C", 0.8333, 0.0, 0.1257], ["C", 0.6667, 0.1667, 0.1257], ["C", 0.8333, 0.5, 0.1257], ["C", 0.0, 0.8333, 0.1257], ["C", 0.0, 0.3333, 0.1257], ["Si", 0.1667, 0.6667, 0.1675], ["Si", 0.3333, 0.0, 0.1675], ["Si", 0.1667, 0.1667, 0.1675], ["Si", 0.3333, 0.5, 0.1675], ["Si", 0.5, 0.8333, 0.1675], ["Si", 0.5, 0.3333, 0.1675], ["Si", 0.6667, 0.6667, 0.1675], ["Si", 0.8333, 0.0, 0.1675], ["Si", 0.6667, 0.1667, 0.1675], ["Si", 0.8333, 0.5, 0.1675], ["Si", 0.0, 0.8333, 0.1675], ["Si", 0.0, 0.3333, 0.1675], ["C", 1.0, 0.5, 0.1814], ["C", 0.1667, 0.8333, 0.1814], ["C", 0.0, 0.0, 0.1814], ["C", 0.1667, 0.3333, 0.1814], ["C", 0.3333, 0.6667, 0.1814], ["C", 0.3333, 0.1667, 0.1814], ["C", 0.5, 0.5, 0.1814], ["C", 0.6667, 0.8333, 0.1814], ["C", 0.5, 1.0, 0.1814], ["C", 0.6667, 0.3333, 0.1814], ["C", 0.8333, 0.6667, 0.1814], ["C", 0.8333, 0.1667, 0.1814], ["Si", 1.0, 0.5, 0.2234], ["Si", 0.1667, 0.8333, 0.2234], ["Si", 0.0, 0.0, 0.2234], ["Si", 0.1667, 0.3333, 0.2234], ["Si", 0.3333, 0.6667, 0.2234], ["Si", 0.3333, 0.1667, 0.2234], ["Si", 0.5, 0.5, 0.2234], ["Si", 0.6667, 0.8333, 0.2234], ["Si", 0.5, 1.0, 0.2234], ["Si", 0.6667, 0.3333, 0.2234], ["Si", 0.8333, 0.6667, 0.2234], ["Si", 0.8333, 0.1667, 0.2234], ["C", 0.1667, 0.6667, 0.2374], ["C", 0.3333, 0.0, 0.2374], ["C", 0.1667, 0.1667, 0.2374], ["C", 0.3333, 0.5, 0.2374], ["C", 0.5, 0.8333, 0.2374], ["C", 0.5, 0.3333, 0.2374], ["C", 0.6667, 0.6667, 0.2374], ["C", 0.8333, 0.0, 0.2374], ["C", 0.6667, 0.1667, 0.2374], ["C", 0.8333, 0.5, 0.2374], ["C", 0.0, 0.8333, 0.2374], ["C", 0.0, 0.3333, 0.2374], ["H", 0.1667, 0.6667, 0.2611], ["H", 0.3333, 0.0, 0.2611], ["H", 0.1667, 0.1667, 0.2611], ["H", 0.3333, 0.5, 0.2611], ["H", 0.5, 0.8333, 0.2611], ["H", 0.5, 0.3333, 0.2611], ["H", 0.6667, 0.6667, 0.2611], ["H", 0.8333, 0.0, 0.2611], ["H", 0.6667, 0.1667, 0.2611], ["H", 0.8333, 0.5, 0.2611], ["H", 0.0, 0.8333, 0.2611], ["H", 0.0, 0.3333, 0.2611], ["O", 0.8287, 0.1669, 0.6432], ["O", 0.9636, 0.8737, 0.6984], ["O", 0.3223, 0.2411, 0.8006], ["O", 0.9821, 0.5021, 0.646], ["O", 0.2165, 0.3567, 0.8817], ["O", 0.4215, 0.0007, 0.8394], ["Dy", 0.199, 0.7349, 0.6794], ["Dy", 0.0095, 0.6874, 0.9332], ["O", 0.7184, 0.5377, 0.6928], ["O", 0.2813, 0.4441, 0.7654], ["O", 0.9818, 0.9739, 0.6443], ["O", 0.8296, 0.677, 0.9628], ["Al", 0.1757, 0.1738, 0.8844], ["O", 0.1155, 0.7463, 0.7301], ["O", 0.0032, 0.4915, 0.9631], ["O", 0.1754, 0.7384, 0.8403], ["O", 0.9983, 0.2834, 0.7319], ["Dy", 0.2243, 0.886, 0.8778], ["O", 0.5589, 0.6889, 0.7791], ["Dy", 0.8563, 0.0587, 0.9303], ["Dy", 0.769, 0.7603, 0.6733], ["O", 0.0789, 0.2438, 0.8152], ["O", 0.5126, 0.5067, 0.6452], ["Al", 0.3983, 0.6532, 0.797], ["Dy", 0.0911, 0.0416, 0.8036], ["Dy", 0.4401, 0.2103, 0.8366], ["O", 0.4966, 0.0096, 0.9629], ["Dy", 0.7588, 0.1975, 0.7363], ["O", 0.6663, 0.8572, 0.6438], ["O", 0.6404, 0.7362, 0.844], ["Al", 0.5529, 0.8798, 0.7148], ["O", 0.4993, 0.484, 0.9639], ["O", 0.5915, 0.9585, 0.75], ["O", 0.0834, 0.1687, 0.6879], ["O", 0.4321, 0.6186, 0.909], ["O", 0.9843, 0.0804, 0.8886], ["O", 0.1827, 0.532, 0.6994], ["O", 0.2617, 0.6882, 0.7838], ["O", 0.1749, 0.3177, 0.9624], ["Dy", 0.1957, 0.4846, 0.9235], ["Dy", 0.8448, 0.8499, 0.8717], ["Al", 0.6698, 0.0179, 0.6578], ["O", 0.1304, 0.0296, 0.7548], ["O", 0.6754, 0.3176, 0.962], ["Dy", 0.6969, 0.9601, 0.7921], ["O", 0.748, 0.182, 0.7857], ["Al", 0.2554, 0.3616, 0.8014], ["O", 0.2208, 0.0908, 0.8562], ["O", 0.8373, 0.6466, 0.643], ["O", 0.6636, 0.339, 0.645], ["O", 0.4786, 0.8266, 0.8163], ["Dy", 0.8049, 0.3942, 0.8008], ["Dy", 0.5736, 0.926, 0.8611], ["O", 0.3403, 0.1669, 0.9676], ["Dy", 0.5169, 0.5542, 0.7396], ["Dy", 0.3577, 0.5284, 0.6723], ["O", 0.6755, 0.9006, 0.9037], ["Al", 0.7512, 0.4551, 0.7252], ["O", 0.7276, 0.5863, 0.7504], ["O", 0.8464, 0.3968, 0.696], ["O", 0.2081, 0.6963, 0.9107], ["O", 0.9582, 0.8317, 0.8329], ["O", 0.9418, 0.2897, 0.9151], ["Dy", 0.4737, 0.2686, 0.6819], ["O", 0.1723, 0.367, 0.6445], ["Al", 0.1895, 0.1624, 0.9515], ["O", 0.7783, 0.0473, 0.8426], ["Dy", 0.9681, 0.2539, 0.8567], ["O", 0.6677, 0.847, 0.9625], ["Dy", 0.1087, 0.5307, 0.7457], ["O", 0.8352, 0.4659, 0.9171], ["O", 0.3839, 0.3874, 0.7069], ["O", 0.6453, 0.4394, 0.8258], ["Dy", 0.4704, 0.5342, 0.8681], ["O", 0.8687, 0.4358, 0.7525], ["Al", 0.8517, 0.3477, 0.9425], ["O", 0.3045, 0.1612, 0.6462], ["O", 0.5907, 0.2734, 0.726], ["O", 0.5221, 0.3098, 0.8829], ["O", 0.009, 0.8129, 0.8959], ["O", 0.5153, 0.0137, 0.6442], ["Dy", 0.3028, 0.9636, 0.7391], ["O", 0.9223, 0.6327, 0.7943], ["Dy", 0.441, 0.8275, 0.9315], ["Dy", 0.7316, 0.6709, 0.8042], ["O", 0.4459, 0.9926, 0.9007], ["O", 0.8772, 0.3885, 0.8462], ["O", 0.829, 0.1868, 0.965], ["O", 0.0129, 0.0239, 0.9628], ["O", 0.5587, 0.7187, 0.7054], ["Dy", 0.636, 0.6547, 0.9354], ["O", 0.2506, 0.1485, 0.9168], ["O", 0.2045, 0.9029, 0.7959], ["O", 0.3302, 0.6853, 0.6452], ["O", 0.3247, 0.648, 0.9637], ["O", 0.6981, 0.0287, 0.6956], ["Dy", 0.9496, 0.8047, 0.7437], ["O", 0.1695, 0.8374, 0.9643], ["O", 0.6956, 0.6232, 0.891], ["O", 0.1592, 0.8501, 0.6454], ["O", 0.2697, 0.0696, 0.7009], ["Al", 0.32, 0.8434, 0.8132], ["Dy", 0.1731, 0.2264, 0.7302], ["Dy", 0.996, 0.3138, 0.6788], ["O", 0.8619, 0.8946, 0.7821], ["Al", 0.0559, 0.7557, 0.8164], ["O", 0.3881, 0.8671, 0.7062], ["Dy", 0.7527, 0.4615, 0.8744], ["Al", 0.8138, 0.4844, 0.6643], ["O", 0.3528, 0.5155, 0.8241], ["Dy", 0.4791, 0.1811, 0.9281], ["Al", 0.1167, 0.0307, 0.674]]}, "structure_after_r2scan": {"lattice_angstrom": [[9.228, 5.328, 0.0], [-9.228, 5.328, 0.0], [0.0, 0.0, 45.088]], "sites_fractional": [["Si", 0.9973, 0.501, 0.6087], ["Si", 0.1639, 0.8372, 0.6094], ["Si", 0.9945, 0.9949, 0.6082], ["Si", 0.1676, 0.3382, 0.6084], ["Si", 0.3317, 0.6705, 0.6088], ["Si", 0.3253, 0.1651, 0.6095], ["Si", 0.5034, 0.5022, 0.6085], ["Si", 0.6646, 0.836, 0.6065], ["Si", 0.4984, 0.0028, 0.608], ["Si", 0.6626, 0.3314, 0.6078], ["Si", 0.8355, 0.6635, 0.6065], ["Si", 0.8338, 0.1688, 0.6064], ["C", 0.1642, 0.6685, 0.5953], ["C", 0.3315, 0.0017, 0.5949], ["C", 0.1616, 0.1667, 0.5949], ["C", 0.3358, 0.504, 0.5946], ["C", 0.4974, 0.8349, 0.5939], ["C", 0.4958, 0.3315, 0.5949], ["C", 0.6688, 0.6694, 0.5944], ["C", 0.8321, 0.0009, 0.5934], ["C", 0.6658, 0.1677, 0.5936], ["C", 0.8306, 0.4962, 0.5933], ["C", 0.9989, 0.8323, 0.5934], ["C", 0.0002, 0.3362, 0.5944], ["Si", 0.166, 0.667, 0.5527], ["Si", 0.3329, 0.0002, 0.5526], ["Si", 0.1657, 0.1666, 0.5526], ["Si", 0.3339, 0.5008, 0.5525], ["Si", 0.4991, 0.8334, 0.552], ["Si", 0.4987, 0.3325, 0.5525], ["Si", 0.6671, 0.6673, 0.5521], ["Si", 0.8334, 0.0001, 0.5517], ["Si", 0.6663, 0.1669, 0.5519], ["Si", 0.833, 0.4989, 0.5518], ["Si", 0.0001, 0.8331, 0.5519], ["Si", 0.0001, 0.334, 0.5522], ["C", 0.1667, 0.5, 0.5381], ["C", 0.3333, 0.8333, 0.5381], ["C", 0.1667, 1.0, 0.5381], ["C", 0.3333, 0.3333, 0.5381], ["C", 0.5, 0.6667, 0.5381], ["C", 0.5, 0.1667, 0.5381], ["C", 0.6667, 0.5, 0.5381], ["C", 0.8333, 0.8333, 0.5381], ["C", 0.6667, 1.0, 0.5381], ["C", 0.8333, 0.3333, 0.5381], ["C", 0.0, 0.6667, 0.5381], ["C", 0.0, 0.1667, 0.5381], ["Si", 0.1667, 0.5, 0.4961], ["Si", 0.3333, 0.8333, 0.4961], ["Si", 0.1667, 1.0, 0.4961], ["Si", 0.3333, 0.3333, 0.4961], ["Si", 0.5, 0.6667, 0.4961], ["Si", 0.5, 0.1667, 0.4961], ["Si", 0.6667, 0.5, 0.4961], ["Si", 0.8333, 0.8333, 0.4961], ["Si", 0.6667, 1.0, 0.4961], ["Si", 0.8333, 0.3333, 0.4961], ["Si", 0.0, 0.6667, 0.4961], ["Si", 0.0, 0.1667, 0.4961], ["C", 0.1667, 0.6667, 0.4821], ["C", 0.3333, 0.0, 0.4821], ["C", 0.1667, 0.1667, 0.4821], ["C", 0.3333, 0.5, 0.4821], ["C", 0.5, 0.8333, 0.4821], ["C", 0.5, 0.3333, 0.4821], ["C", 0.6667, 0.6667, 0.4821], ["C", 0.8333, 0.0, 0.4821], ["C", 0.6667, 0.1667, 0.4821], ["C", 0.8333, 0.5, 0.4821], ["C", 0.0, 0.8333, 0.4821], ["C", 0.0, 0.3333, 0.4821], ["Si", 0.1667, 0.6667, 0.4403], ["Si", 0.3333, 0.0, 0.4403], ["Si", 0.1667, 0.1667, 0.4403], ["Si", 0.3333, 0.5, 0.4403], ["Si", 0.5, 0.8333, 0.4403], ["Si", 0.5, 0.3333, 0.4403], ["Si", 0.6667, 0.6667, 0.4403], ["Si", 0.8333, 0.0, 0.4403], ["Si", 0.6667, 0.1667, 0.4403], ["Si", 0.8333, 0.5, 0.4403], ["Si", 0.0, 0.8333, 0.4403], ["Si", 0.0, 0.3333, 0.4403], ["C", 1.0, 0.5, 0.4264], ["C", 0.1667, 0.8333, 0.4264], ["C", 0.0, 0.0, 0.4264], ["C", 0.1667, 0.3333, 0.4264], ["C", 0.3333, 0.6667, 0.4264], ["C", 0.3333, 0.1667, 0.4264], ["C", 0.5, 0.5, 0.4264], ["C", 0.6667, 0.8333, 0.4264], ["C", 0.5, 1.0, 0.4264], ["C", 0.6667, 0.3333, 0.4264], ["C", 0.8333, 0.6667, 0.4264], ["C", 0.8333, 0.1667, 0.4264], ["Si", 1.0, 0.5, 0.3844], ["Si", 0.1667, 0.8333, 0.3844], ["Si", 0.0, 0.0, 0.3844], ["Si", 0.1667, 0.3333, 0.3844], ["Si", 0.3333, 0.6667, 0.3844], ["Si", 0.3333, 0.1667, 0.3844], ["Si", 0.5, 0.5, 0.3844], ["Si", 0.6667, 0.8333, 0.3844], ["Si", 0.5, 1.0, 0.3844], ["Si", 0.6667, 0.3333, 0.3844], ["Si", 0.8333, 0.6667, 0.3844], ["Si", 0.8333, 0.1667, 0.3844], ["C", 0.1667, 0.6667, 0.3704], ["C", 0.3333, 0.0, 0.3704], ["C", 0.1667, 0.1667, 0.3704], ["C", 0.3333, 0.5, 0.3704], ["C", 0.5, 0.8333, 0.3704], ["C", 0.5, 0.3333, 0.3704], ["C", 0.6667, 0.6667, 0.3704], ["C", 0.8333, 0.0, 0.3704], ["C", 0.6667, 0.1667, 0.3704], ["C", 0.8333, 0.5, 0.3704], ["C", 0.0, 0.8333, 0.3704], ["C", 0.0, 0.3333, 0.3704], ["H", 0.1667, 0.6667, 0.3467], ["H", 0.3333, 0.0, 0.3467], ["H", 0.1667, 0.1667, 0.3467], ["H", 0.3333, 0.5, 0.3467], ["H", 0.5, 0.8333, 0.3467], ["H", 0.5, 0.3333, 0.3467], ["H", 0.6667, 0.6667, 0.3467], ["H", 0.8333, 0.0, 0.3467], ["H", 0.6667, 0.1667, 0.3467], ["H", 0.8333, 0.5, 0.3467], ["H", 0.0, 0.8333, 0.3467], ["H", 0.0, 0.3333, 0.3467], ["Si", 0.0038, 0.4992, 0.9999], ["Si", 0.1689, 0.8337, 0.9994], ["Si", 0.0008, 0.9991, 0.0001], ["Si", 0.1697, 0.3314, 0.9997], ["Si", 0.3314, 0.6607, 0.9993], ["Si", 0.34, 0.1651, 0.0037], ["Si", 0.4999, 0.4951, 0.9992], ["Si", 0.6652, 0.8336, 0.999], ["Si", 0.4995, 0.0001, 0.9992], ["Si", 0.669, 0.3297, 0.9984], ["Si", 0.8332, 0.6676, 0.9988], ["Si", 0.8319, 0.1677, 0.0007], ["C", 0.1676, 0.6654, 0.0136], ["C", 0.3347, 0.997, 0.015], ["C", 0.1684, 0.1651, 0.0141], ["C", 0.334, 0.4966, 0.0136], ["C", 0.4985, 0.8316, 0.0127], ["C", 0.5059, 0.3337, 0.0143], ["C", 0.6661, 0.6664, 0.0129], ["C", 0.8337, 1.0, 0.0128], ["C", 0.666, 0.1649, 0.0142], ["C", 0.8349, 0.4995, 0.0123], ["C", 0.0001, 0.833, 0.0133], ["C", 0.0027, 0.3321, 0.0135], ["Si", 0.1667, 0.6664, 0.0555], ["Si", 0.3336, 0.9987, 0.0562], ["Si", 0.1665, 0.1664, 0.0561], ["Si", 0.3333, 0.4993, 0.0556], ["Si", 0.4994, 0.8329, 0.0552], ["Si", 0.5021, 0.334, 0.056], ["Si", 0.6663, 0.6666, 0.0552], ["Si", 0.8331, 0.9996, 0.0555], ["Si", 0.666, 0.1663, 0.0558], ["Si", 0.8333, 0.4998, 0.0551], ["Si", 0.9998, 0.8332, 0.0555], ["Si", 0.0009, 0.3335, 0.0557], ["C", 0.1667, 0.5, 0.0697], ["C", 0.3333, 0.8333, 0.0697], ["C", 0.1667, 1.0, 0.0697], ["C", 0.3333, 0.3333, 0.0697], ["C", 0.5, 0.6667, 0.0697], ["C", 0.5, 0.1667, 0.0697], ["C", 0.6667, 0.5, 0.0697], ["C", 0.8333, 0.8333, 0.0697], ["C", 0.6667, 1.0, 0.0697], ["C", 0.8333, 0.3333, 0.0697], ["C", 0.0, 0.6667, 0.0697], ["C", 0.0, 0.1667, 0.0697], ["Si", 0.1667, 0.5, 0.1117], ["Si", 0.3333, 0.8333, 0.1117], ["Si", 0.1667, 1.0, 0.1117], ["Si", 0.3333, 0.3333, 0.1117], ["Si", 0.5, 0.6667, 0.1117], ["Si", 0.5, 0.1667, 0.1117], ["Si", 0.6667, 0.5, 0.1117], ["Si", 0.8333, 0.8333, 0.1117], ["Si", 0.6667, 1.0, 0.1117], ["Si", 0.8333, 0.3333, 0.1117], ["Si", 0.0, 0.6667, 0.1117], ["Si", 0.0, 0.1667, 0.1117], ["C", 0.1667, 0.6667, 0.1257], ["C", 0.3333, 0.0, 0.1257], ["C", 0.1667, 0.1667, 0.1257], ["C", 0.3333, 0.5, 0.1257], ["C", 0.5, 0.8333, 0.1257], ["C", 0.5, 0.3333, 0.1257], ["C", 0.6667, 0.6667, 0.1257], ["C", 0.8333, 0.0, 0.1257], ["C", 0.6667, 0.1667, 0.1257], ["C", 0.8333, 0.5, 0.1257], ["C", 0.0, 0.8333, 0.1257], ["C", 0.0, 0.3333, 0.1257], ["Si", 0.1667, 0.6667, 0.1675], ["Si", 0.3333, 0.0, 0.1675], ["Si", 0.1667, 0.1667, 0.1675], ["Si", 0.3333, 0.5, 0.1675], ["Si", 0.5, 0.8333, 0.1675], ["Si", 0.5, 0.3333, 0.1675], ["Si", 0.6667, 0.6667, 0.1675], ["Si", 0.8333, 0.0, 0.1675], ["Si", 0.6667, 0.1667, 0.1675], ["Si", 0.8333, 0.5, 0.1675], ["Si", 0.0, 0.8333, 0.1675], ["Si", 0.0, 0.3333, 0.1675], ["C", 1.0, 0.5, 0.1814], ["C", 0.1667, 0.8333, 0.1814], ["C", 0.0, 0.0, 0.1814], ["C", 0.1667, 0.3333, 0.1814], ["C", 0.3333, 0.6667, 0.1814], ["C", 0.3333, 0.1667, 0.1814], ["C", 0.5, 0.5, 0.1814], ["C", 0.6667, 0.8333, 0.1814], ["C", 0.5, 1.0, 0.1814], ["C", 0.6667, 0.3333, 0.1814], ["C", 0.8333, 0.6667, 0.1814], ["C", 0.8333, 0.1667, 0.1814], ["Si", 1.0, 0.5, 0.2234], ["Si", 0.1667, 0.8333, 0.2234], ["Si", 0.0, 0.0, 0.2234], ["Si", 0.1667, 0.3333, 0.2234], ["Si", 0.3333, 0.6667, 0.2234], ["Si", 0.3333, 0.1667, 0.2234], ["Si", 0.5, 0.5, 0.2234], ["Si", 0.6667, 0.8333, 0.2234], ["Si", 0.5, 1.0, 0.2234], ["Si", 0.6667, 0.3333, 0.2234], ["Si", 0.8333, 0.6667, 0.2234], ["Si", 0.8333, 0.1667, 0.2234], ["C", 0.1667, 0.6667, 0.2374], ["C", 0.3333, 0.0, 0.2374], ["C", 0.1667, 0.1667, 0.2374], ["C", 0.3333, 0.5, 0.2374], ["C", 0.5, 0.8333, 0.2374], ["C", 0.5, 0.3333, 0.2374], ["C", 0.6667, 0.6667, 0.2374], ["C", 0.8333, 0.0, 0.2374], ["C", 0.6667, 0.1667, 0.2374], ["C", 0.8333, 0.5, 0.2374], ["C", 0.0, 0.8333, 0.2374], ["C", 0.0, 0.3333, 0.2374], ["H", 0.1667, 0.6667, 0.2611], ["H", 0.3333, 0.0, 0.2611], ["H", 0.1667, 0.1667, 0.2611], ["H", 0.3333, 0.5, 0.2611], ["H", 0.5, 0.8333, 0.2611], ["H", 0.5, 0.3333, 0.2611], ["H", 0.6667, 0.6667, 0.2611], ["H", 0.8333, 0.0, 0.2611], ["H", 0.6667, 0.1667, 0.2611], ["H", 0.8333, 0.5, 0.2611], ["H", 0.0, 0.8333, 0.2611], ["H", 0.0, 0.3333, 0.2611], ["O", 0.8277, 0.1611, 0.6433], ["O", 0.9644, 0.8618, 0.6975], ["O", 0.3234, 0.2226, 0.8002], ["O", 0.983, 0.4983, 0.6458], ["O", 0.2204, 0.3471, 0.881], ["O", 0.4248, 0.9851, 0.8394], ["Dy", 0.1984, 0.7253, 0.6791], ["Dy", 0.0108, 0.6806, 0.9333], ["O", 0.726, 0.5332, 0.6935], ["O", 0.2815, 0.4232, 0.7643], ["O", 0.9795, 0.9677, 0.6439], ["O", 0.832, 0.6752, 0.9623], ["Al", 0.1798, 0.1643, 0.8844], ["O", 0.1145, 0.7313, 0.7295], ["O", 0.0041, 0.4877, 0.9628], ["O", 0.1794, 0.7249, 0.8404], ["O", 0.9994, 0.2692, 0.7307], ["Dy", 0.2297, 0.8736, 0.8781], ["O", 0.5616, 0.6732, 0.7785], ["Dy", 0.8626, 0.0544, 0.9301], ["Dy", 0.7665, 0.7516, 0.6727], ["O", 0.0811, 0.2279, 0.8148], ["O", 0.5185, 0.5115, 0.6447], ["Al", 0.4034, 0.639, 0.797], ["Dy", 0.0915, 0.0244, 0.8028], ["Dy", 0.4415, 0.1948, 0.8366], ["O", 0.4958, 0.0062, 0.9627], ["Dy", 0.7596, 0.1815, 0.7363], ["O", 0.666, 0.8521, 0.6435], ["O", 0.6436, 0.7237, 0.8434], ["Al", 0.5528, 0.8643, 0.7151], ["O", 0.4997, 0.4853, 0.9633], ["O", 0.5947, 0.9425, 0.7502], ["O", 0.089, 0.159, 0.6871], ["O", 0.4352, 0.6136, 0.9076], ["O", 0.9885, 0.0714, 0.8885], ["O", 0.1811, 0.5204, 0.699], ["O", 0.2661, 0.6723, 0.7836], ["O", 0.1759, 0.3152, 0.9621], ["Dy", 0.2021, 0.4819, 0.9234], ["Dy", 0.8483, 0.8399, 0.8715], ["Al", 0.6691, 0.0111, 0.6579], ["O", 0.1299, 0.0113, 0.754], ["O", 0.6761, 0.3153, 0.9616], ["Dy", 0.6998, 0.9452, 0.7922], ["O", 0.7498, 0.1668, 0.7854], ["Al", 0.2581, 0.3448, 0.8009], ["O", 0.2239, 0.0782, 0.8565], ["O", 0.8368, 0.6409, 0.6428], ["O", 0.6631, 0.3352, 0.6448], ["O", 0.4821, 0.8116, 0.8162], ["Dy", 0.8044, 0.3795, 0.8006], ["Dy", 0.577, 0.9075, 0.8611], ["O", 0.3427, 0.1659, 0.9675], ["Dy", 0.519, 0.5362, 0.7391], ["Dy", 0.3583, 0.5176, 0.6724], ["O", 0.6837, 0.8887, 0.9036], ["Al", 0.7545, 0.4403, 0.7249], ["O", 0.7284, 0.5673, 0.7511], ["O", 0.8465, 0.3849, 0.6952], ["O", 0.2131, 0.6924, 0.9106], ["O", 0.9595, 0.8167, 0.8323], ["O", 0.9448, 0.2826, 0.9144], ["Dy", 0.4729, 0.2488, 0.6817], ["O", 0.1733, 0.3619, 0.6443], ["Al", 0.1922, 0.1605, 0.9518], ["O", 0.7822, 0.0329, 0.8429], ["Dy", 0.9723, 0.2425, 0.8566], ["O", 0.6655, 0.8424, 0.962], ["Dy", 0.11, 0.5144, 0.7453], ["O", 0.8381, 0.4574, 0.9164], ["O", 0.3852, 0.3712, 0.7058], ["O", 0.6463, 0.4243, 0.8249], ["Dy", 0.4735, 0.5185, 0.8681], ["O", 0.8716, 0.42, 0.752], ["Al", 0.855, 0.3418, 0.9423], ["O", 0.3062, 0.1566, 0.6458], ["O", 0.5938, 0.2585, 0.7254], ["O", 0.5224, 0.3048, 0.8818], ["O", 0.0121, 0.8022, 0.8952], ["O", 0.5167, 0.012, 0.6444], ["Dy", 0.3006, 0.946, 0.7393], ["O", 0.9259, 0.6167, 0.7944], ["Dy", 0.4487, 0.8246, 0.9321], ["Dy", 0.7345, 0.6559, 0.8038], ["O", 0.4529, 0.9878, 0.9008], ["O", 0.8754, 0.3724, 0.8459], ["O", 0.8293, 0.182, 0.9644], ["O", 0.015, 0.0217, 0.9625], ["O", 0.5583, 0.7031, 0.7056], ["Dy", 0.6414, 0.6535, 0.935], ["O", 0.2539, 0.1442, 0.9171], ["O", 0.2078, 0.8876, 0.7957], ["O", 0.3296, 0.6777, 0.6454], ["O", 0.3248, 0.6447, 0.9632], ["O", 0.6963, 0.014, 0.6957], ["Dy", 0.9473, 0.7884, 0.7423], ["O", 0.1694, 0.8349, 0.9638], ["O", 0.6991, 0.6139, 0.8905], ["O", 0.1598, 0.8476, 0.6457], ["O", 0.2705, 0.0516, 0.7002], ["Al", 0.3231, 0.8278, 0.8132], ["Dy", 0.1742, 0.2111, 0.7296], ["Dy", 0.998, 0.3033, 0.6785], ["O", 0.8638, 0.8797, 0.7814], ["Al", 0.0585, 0.7403, 0.8165], ["O", 0.3878, 0.851, 0.7065], ["Dy", 0.7552, 0.4519, 0.8739], ["Al", 0.8151, 0.4778, 0.6642], ["O", 0.359, 0.4987, 0.8233], ["Dy", 0.4801, 0.1739, 0.929], ["Al", 0.1179, 0.0176, 0.6728]]}, "definitions": "The barrier for holes is the channel's valence edge less the insulator's, and that for electrons is the insulator's conduction edge less the channel's. By our own rule, the glass's valence edge passes over one filled level for every 20 anions, which in oxides usually puts it 0.2 to 0.7 eV under the highest, and with nitrogen can put it further. Its conduction edge passes over up to as many empty levels that are spread over fewer than ten atoms.", "run_times": ["r²SCAN and HSE06 on the channel's crystal in our DFT code (8 atoms): 8 s on 16 vCPUs (Intel Xeon).", "melt, quench and vibrations of the glass with PET-MAD, 6 runs (100 atoms): 2,122 to 2,897 s each on 4 vCPUs (AMD EPYC).", "r²SCAN relaxation of the glass in our DFT code, 6 runs (100 atoms): 100 to 454 s each on 16 vCPUs (AMD EPYC, Intel Xeon).", "levels of the glass in our DFT code, once with HSE06 and twice with dielectric-dependent PBE0, 6 runs (100 atoms): 165 to 415 s each on 16 vCPUs (AMD EPYC, Intel Xeon).", "melt and quench of the insulator on the channel with PET-MAD, 10 runs (280 atoms): 1,299 to 1,603 s each on 16 vCPUs (AMD EPYC).", "r²SCAN relaxation of the stack in our DFT code, 10 runs (376 atoms): 201 to 516 s each on 16 vCPUs (AMD EPYC, Intel Xeon)."]}